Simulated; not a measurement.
{"formula": "ZnInF3", "space_group": "Cmcm", "property": "surface energy and band edges", "of": {"face": "(0 4 1)", "terminations": ["In, with F at 0.43 Å, F at 1.40 Å and Zn at 1.73 Å beneath it as cut", "F, with In at 0.90 Å, Zn at 1.23 Å, F at 1.33 Å and F at 2.30 Å beneath it as cut"]}, "method": {"name": "r²SCAN+rVV10 on a slab, with HSE06 for the band edges that are marked so", "program": "dft", "known_error": "In our tests on ten faces, ionisation energies were on average 0.4 eV off in HSE06 and 0.8 in r²SCAN, and up to 1.1 and 1.7 too low (MgO), and seven faces' affinities 0.3 and 0.4 eV off on average, and up to 0.9 and 1.2; the surface energy is untested."}, "notes": ["Layers, chains or molecules can stay where the learned potential left them, with forces under the limit, so the outer atoms' moves are unsure.", "The cut isn't flat, but goes round some atoms.", "The cut breaks 1.9 In–F (2.44 Å) and 1.9 Zn–F (2.02 Å) bonds per nm², for the two new faces together.", "The slab's two sides differ, so its energy and stress are their means, and any pair of numbers is in the order of the terminations.", "The slab is bare and stoichiometric. A learned potential (PET-OMat) chose its cut and starting positions, from which r²SCAN+rVV10 relaxed it, with its middle held. A reconstruction may have been missed."], "caution": "The crystal's structure or ground state is in some doubt; see the notes after the results.", "structure": {"cell": {"a": 3.033, "b": 12.036, "c": 7.933}, "sites": [["Zn", "4a", 0, 0, 0], ["In", "4c", 0, 0.2834, 0.25], ["F", "4c", 0, 0.9673, 0.25], ["F", "8f", 0, 0.3876, 0.514]], "relaxed_in": "r²SCAN+rVV10", "starting_structure": "a calculated one from the Alexandria database", "slab": {"atoms": 60, "thickness_A": 16.9, "surface_cell": {"a": 3.03, "b": 17.04, "gamma": 84.9}}}, "values": {"mean_surface_energy_J_per_m2": 0.33, "ionisation_energy_eV": [4.72, 5.16], "electron_affinity_eV": [4.29, 4.73], "ionisation_energy_hse06_eV": [4.69, 5.25], "electron_affinity_hse06_eV": [4.09, 4.65], "mean_tensile_surface_stress_averaged_over_directions_N_per_m": -0.1, "outer_atoms_move_out_from_slab_middle_A": [{"In": -0.13}, {"F": -0.09}]}, "ground_state": {"method": "r²SCAN+rVV10", "program": "dft", "energy_above_hull_meV_per_atom": 62, "magnetic_order": "none"}, "notes_on_the_results": {"notes": ["The remaining notes are on the crystal's structure and ground state.", "In r²SCAN+rVV10, a gap as narrow as this crystal's is often half the real one, or less."]}, "run_times": {"this_property": ["The learned potential PET-OMat, first guess at the structure, which DFT may not use (10 atoms): 13 s on 4 vCPUs (AMD EPYC).", "The learned potential PET-OMat, screening and relaxations of candidate slabs, 3 runs (at most 128 atoms): from 2.2 min (1 face) to 11 min (14 faces) on 16 vCPUs (AMD EPYC), summing to 16 min.", "r²SCAN+rVV10 relaxation in a fixed cell, 6 runs (cell with vacuum): from 18 s (30 atoms, 24 k-points, 6 steps) to 94 s (60 atoms, 16 k-points, 6 steps) on 16 vCPUs (AMD EPYC), summing to 4.9 min.", "r²SCAN+rVV10 single point, 12 runs: from 12 s (30 atoms, 12 k-points, cell with vacuum) to 2.7 min (60 atoms, 72 k-points, cell with vacuum) on 16 vCPUs, summing to 9.4 min.", "r²SCAN+rVV10 single point, 4 runs: from 17 s to 22 s (both of those: 10 atoms, 240 k-points) on 4 vCPUs (AMD EPYC), summing to 82 s.", "r²SCAN+rVV10 single point with band energies, 3 runs (cell with vacuum): from 34 s (40 atoms, 40 k-points, bands at 28 k-points) to 3.1 min (60 atoms, 20 k-points, bands at 25 k-points) on 16 vCPUs, summing to 4.6 min.", "r²SCAN+rVV10 single point with band energies, 2 runs (10 atoms, bands at 1 k-point): 11 s (108 k-points) and 12 s (144 k-points) on 4 vCPUs (AMD EPYC).", "HSE06 single point with band energies (10 atoms, 108 k-points, bands at 4 k-points): 25 s on 16 vCPUs (AMD EPYC).", "HSE06 single point, 3 runs (cell with vacuum): from 44 s (30 atoms, 18 k-points) to 82 s (40 atoms, 6 k-points) on 16 vCPUs, summing to 3.3 min.", "Together these used 10 vCPU-hours.", "These runs were for 3 cuts of its faces together."]}}